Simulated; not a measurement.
{"formula": "CsGeVI6", "space_group": "C2", "property": "magnetic ordering temperature, exchange couplings and magnons", "method": {"name": "r²SCAN+U+rVV10 (U = 1 eV on V) fit to collinear orders' energies, with a classical Monte Carlo", "program": "The DFT code and UppASD 6.0.2", "known_error": "On oxides and fluorides with a U it was mostly too low, and came within a quarter of the measured ordering temperature for 7 of 9 in our first test but only 1 of 11 in a second, where it gave 0.1 to 2 times the measured one, and it was far too high for a ferromagnetic iodide."}, "notes": ["These values belong to the calculated collinear order, which may well not be the real one, and another order would have others.", "The couplings are from the energies of collinear orders, with the relaxed crystal held. 12 runs were made, in cells of up to 36 atoms. The k-meshes have 16 to 32 points.", "The Curie–Weiss temperature is much rougher than an ordering temperature, and can have the wrong sign where couplings compete.", "A coupling's neighbours are the number of such pairs that an atom of its first site has, on average.", "With the same couplings, quantum spins S would have mean-field and Curie–Weiss temperatures (S + 1)/S times as large as these classical ones.", "With a U the couplings and magnons may still be too strong. Classical spins order too low, which can hide that in the temperature.", "The values leave out spin–orbit coupling.", "The remaining notes are on the crystal's structure and ground state.", "The crystal's structure is within 0.1 Å of space group P312.", "In our tests on five chlorides and bromides, the gap in r²SCAN with a U was up to 1.5 eV too narrow.", "With spin–orbit coupling a gap in r²SCAN+U+rVV10 is usually too narrow, so it needn't be nearer the real one than the gap without.", "r²SCAN+U+rVV10 can choose the wrong magnetic order, or give one to a crystal that really has none.", "With a U, an order of the d orbitals can distort a crystal far more than it really does."], "caution": "Some of these results are doubtful; see the notes after them.", "structure": {"cell": {"a": 7.359, "b": 12.787, "c": 8.614, "beta": 90.03}, "sites": [["Cs", "2a", 0, 0, 0], ["Ge", "2b", 0, 0.3344, 0.5], ["V", "2b", 0, 0.6675, 0.5], ["I", "4c", 0.1389, 0.509, 0.6891], ["I", "4c", 0.1654, 0.8163, 0.6881], ["I", "4c", 0.1942, 0.1759, 0.6896]], "relaxed_in": "r²SCAN+U+rVV10 (U = 1 eV on V)", "starting_structure": "a calculated one from the Alexandria database"}, "values": {"curie_temperature_K": 19, "mean_field_temperature_K": 39, "curie_weiss_temperature_K": 39, "model_keeps_the_order": true, "magnon_bandwidth_meV": 15, "mean_spins_with_what_they_induce_μB": {"V": 2.0}, "chief_couplings": [{"pair": "V–V", "distance_Å": 7.36, "neighbours": 2, "J_meV": 1.53}, {"pair": "V–V", "distance_Å": 7.38, "neighbours": 4, "J_meV": 1.75}]}, "ground_state": {"method": "r²SCAN+U+rVV10", "program": "dft", "energy_above_hull_meV_per_atom": 95, "magnetic_order": "ferromagnetic", "kind_of_order_is_decided_in_this_method": false}, "notes_on_the_results": {"notes": ["They are fitted to E = −Σ J e·e over pairs of unit vectors, so a positive J favours parallel spins. There are 3 couplings, out to 8.6 Å, which take in those of longer bonds. Of the couplings, 1 is too small to tell from none, and taken as none. The fit misses the energies by 0.04 meV per spin, where those energies span 7.1 meV per spin.", "All of one atom's couplings add up to: V +10.1 meV.", "In the model this order is stable against every small turn, so no spiral, canting or other order lies lower.", "In one direction its order has next to no stiffness, since its layers or chains are hardly coupled or since couplings cancel, and a lone layer or chain of such spins never quite orders. So the Monte Carlo's figure is only an estimate: the temperature at which the order spreads across the finite sample that was simulated, or across one of its layers. Whether and where the real crystal orders would depend on its anisotropy and on quantum fluctuations, which are left out.", "The magnons are from linear spin-wave theory without anisotropy, and some spins twist almost freely, at least in one direction, so no stiffness is given for the long waves.", "The remaining notes are on the crystal's structure and ground state.", "The crystal's relaxation began in space group P312 with 9 atoms in the primitive cell, and didn't keep that symmetry.", "The magnetic order is undecided, since the lowest states are too close to rank with confidence."]}, "run_times": {"this_property": ["r²SCAN+U+rVV10 single point, 12 runs (spin-polarised): from 30 s to 3.5 min (both of those: 18 atoms, 24 k-points) on 16 vCPUs (Intel Xeon), summing to 14 min.", "UppASD, classical Heisenberg Monte Carlo temperature scan with the model's ground state and spin waves (1 spin and 3 couplings per cell, supercells of some thousands of spins): 20 s on 16 vCPUs (AMD EPYC).", "Together these used 3.9 vCPU-hours."]}}